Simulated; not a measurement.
{"formula": "Y3Pt3InSn2", "space_group": "Amm2", "property": "relaxed structure and formation energy", "method": {"name": "r²SCAN", "program": "our DFT code", "known_error": "On alloys and other crystals with few anions or none in our tests, it missed measured formation enthalpies by 0.05 eV per atom and volumes by 1.5% on average. Its competing phases and elements may have used any of our builds. Put on one zero, their energies agreed within 0.13 meV per atom in nine of ten, but about one magnetic run in fifty ended in another state."}, "notes": ["A learned potential took the relaxation's first steps, and DFT finished it. No distortion of lower symmetry was looked for, except any that an order of spins or orbitals brings, so the crystal may be unstable against one.", "The values with spin–orbit coupling rest on a further run, with no atom moved. All the others leave it out. In our tests on six compounds, our DFT code and VASP differed by 0.01 eV per atom on average in the coupling's effect on the formation energy.", "The hull is built from a list of measured and predicted phases of these elements, in the same method. Most of those were relaxed by a learned potential and then loosely by DFT, which in a few left the potential's cell as it was.", "In our tests the cohesive energies of 22 transition metals missed by 0.4 eV per atom on average, and a compound carries its elements' errors in proportion.", "The states at the Fermi level are averaged over about 0.1 eV.", "A label such as Y1 counts that element's sites, in the structure's order.", "Our list of phases has no other structure of this formula, so none was compared.", "r²SCAN puts grey tin, the reference for Sn, about 0.1 eV per atom too far below white tin, the metal (against the real difference in Mehl et al., arXiv:2010.07168). So a metal's formation energy can be about 0.1 eV too high for each Sn atom, as our fit to measured intermetallics also finds, with a wide scatter. That changes its energy above the hull only where elemental Sn is a competing phase."], "structure": {"cell": {"a": 3.891, "b": 13.17, "c": 7.59}, "sites": [["Y", "2a", 0, 0, 0], ["Y", "4d", 0, 0.2009, 0.3876], ["Pt", "2a", 0, 0, 0.5972], ["Pt", "4e", 0.5, 0.1674, 0.0901], ["In", "2b", 0.5, 0, 0.3302], ["Sn", "4e", 0.5, 0.1307, 0.7209]], "relaxed_in": "r²SCAN", "before_relaxation": {"source": "a calculated one from the Open Quantum Materials Database", "space_group": "Amm2", "cell": {"a": 3.871, "b": 13.283, "c": 7.655}, "sites": [["Y", "2a", 0, 0, 0], ["Y", "4d", 0, 0.2003, 0.3886], ["Pt", "2a", 0, 0, 0.5973], ["Pt", "4e", 0.5, 0.1672, 0.0911], ["In", "2b", 0.5, 0, 0.3297], ["Sn", "4e", 0.5, 0.1314, 0.7225]]}}, "values": {"formation_energy_eV_per_atom": -1.169, "energy_above_hull_meV_per_atom": 0, "cohesive_energy_eV_per_atom": 5.43, "band_gap_eV": 0.0, "states_at_fermi_level_per_eV_per_atom": 0.35, "unenhanced_sommerfeld_coefficient_mJ_per_K2_per_mol_of_atoms": 0.83, "density_g_per_cm3": 10.28, "volume_Å3_per_atom": 21.61, "magnetic_order": "none", "formation_energy_with_spin_orbit_eV_per_atom": -1.155, "band_gap_with_spin_orbit_eV": 0.0, "states_at_fermi_level_with_spin_orbit_per_eV_per_atom": 0.35, "dimensions_of_bonding": 3, "is_polar": true, "nearest_neighbours_Å": {"Pt–Sn": 2.76, "Pt–In": 2.81, "Y–Pt": 3.01}, "neighbours": {"Y1": "5 Pt (4 at 3.02 and 1 at 3.06 Å), 2 In at 3.17 Å and 4 Sn at 3.35 Å", "Y2": "5 Pt (2 at 3.01, 2 at 3.03 and 1 at 3.09 Å), 4 Sn (2 at 3.21 and 2 at 3.32 Å) and 2 In at 3.31 Å", "Pt1": "4 Sn at 2.76 Å, 2 In at 2.81 Å and 3 Y (1 at 3.06 and 2 at 3.09 Å)", "Pt2": "2 Sn at 2.84 Å, 1 In at 2.86 Å and 6 Y (2 at 3.01, 2 at 3.02 and 2 at 3.03 Å)", "In": "4 Pt (2 at 2.81 and 2 at 2.86 Å), 6 Y (2 at 3.17 and 4 at 3.31 Å) and 2 Sn at 3.43 Å", "Sn": "4 Pt (2 at 2.76 and 2 at 2.84 Å), 6 Y (2 at 3.21, 2 at 3.32 and 2 at 3.35 Å), 1 In at 3.43 Å and 1 Sn at 3.44 Å"}, "shortest_distances_of_other_pairs_Å": {"Y–Y": 3.89, "Pt–Pt": 3.89, "In–In": 3.89}, "lowest_mixture_of_other_formulas": [{"formula": "YPtSn", "space_group": "P-62m", "share_of_atoms": 0.667, "formation_energy_eV_per_atom": -1.183, "structure_is_by_analogy": true}, {"formula": "YPtIn", "space_group": "P-62m", "share_of_atoms": 0.333, "formation_energy_eV_per_atom": -1.126, "structure_is_from": "the Materials Project"}], "energy_above_that_mixture_meV_per_atom": -5}, "notes_on_the_results": {"notes": ["The formation energy is relative to hcp Y (ferromagnetic in r²SCAN, unlike the real metal; the moments lower that metal by about 40 meV per Y atom), fcc Pt, tetragonal In and grey Sn.", "The relaxed crystal is itself among the listed phases, one from OQMD.", "No lower state came from starting with parallel or opposed spins."]}, "run_times": {"relaxation_and_ground_state": ["The learned potential PET-MAD, first guess at the structure, which DFT may not use (9 atoms): 12 s on 4 vCPUs (AMD EPYC).", "Our DFT code, r²SCAN single point, 8 runs (9 atoms): from 16 s (168 k-points, light settings) to 31 s (480 k-points) on 4 vCPUs (AMD EPYC), summing to 2.9 min.", "Our DFT code, r²SCAN single point, 5 runs (spin-polarised, light settings): from 8 s (9 atoms, 168 k-points) to 23 s (18 atoms, 96 k-points) on 16 vCPUs (AMD EPYC), summing to 86 s.", "Our DFT code, r²SCAN relaxation, 2 runs (9 atoms): 17 s (480 k-points, 4 steps) and 18 s (180 k-points, 6 steps) on 16 vCPUs (AMD EPYC).", "Our DFT code, r²SCAN single point with band energies (9 atoms, 240 k-points, bands at 202 k-points): 15 s on 16 vCPUs (AMD EPYC).", "Our DFT code, r²SCAN single point with density of states (9 atoms, 128 k-points, 1,024-point k-mesh for the density of states): 13 s on 16 vCPUs (AMD EPYC).", "Our DFT code, r²SCAN+SOC single point with density of states (9 atoms, 128 k-points, 1,024-point k-mesh for the density of states): 49 s on 16 vCPUs (AMD EPYC).", "Together these used 65 vCPU-minutes."]}}